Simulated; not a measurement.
{"formula": "VFe4Pd", "space_group": "F-43m", "property": "plasma frequency and Fermi velocity", "method": {"name": "r²SCAN", "program": "The DFT code and BoltzTraP2 26.3.1", "known_error": "In our tests on 28 metals, its plasma frequencies missed the measured ones by 13% in the median and were mostly too high, most of all in the magnets Fe and FeSn, at 1.7 and 2.6 times the measured."}, "notes": ["BoltzTraP2 interpolated the bands from 560 irreducible k-points. The sums over the Fermi surface are at 300 K, without spin–orbit coupling. The plasma frequency is Drude's, unscreened. All electrons are taken to have one mean free path λ, which isn't calculated. Correlations that make electrons heavier are left out.", "These are the figures of the magnetic order that is given, and can change much with that order.", "The remaining notes are on the crystal's structure and ground state.", "r²SCAN puts the magnetic metals Cr, Fe and Co too low in energy beside many of their compounds, so one that has been made can seem unstable, most of all where that element is among its competing phases.", "r²SCAN can give a metal moments that are too large, or that the real one lacks, and can choose the wrong order."], "values": {"plasma_frequency_eV": 3.63, "rms_fermi_velocity_1e5_m_per_s": 3.54, "resistivity_times_mean_free_path_1e-16_ohm_m2": 15.4, "spin_polarisation_of_current_percent": 34}, "structure": {"cell": {"a": 6.768}, "sites": [["V", "4a", 0, 0, 0], ["Fe", "16e", 0.6258, 0.6258, 0.6258], ["Pd", "4c", 0.25, 0.25, 0.25]], "relaxed_in": "r²SCAN", "starting_structure": "a calculated one from the Alexandria database"}, "ground_state": {"method": "r²SCAN", "program": "dft", "energy_above_hull_meV_per_atom": 90, "magnetic_order": "ferrimagnetic"}, "notes_on_the_results": {"notes": ["The mean plasma frequency is 2.96 eV for the majority spin and 2.09 eV for the minority spin, which add in squares. In these sums the two spins have 0.13 and 0.39 states per eV and atom, with root-mean-square velocities of 5.79 and 2.36 × 10⁵ m/s. With one relaxation time, the current's spin polarisation is 34%, in favour of the majority spin."]}, "run_times": {"this_property": ["r²SCAN single point with band energies, 2 runs (6 atoms, 11×11×11 k-mesh, spin-polarised): 22 s (bands at 45 k-points) and 28 s (bands at 104 k-points) on 4 vCPUs (Intel Xeon).", "r²SCAN single point with band energies, 5 runs (6 atoms, 11×11×11 k-mesh, spin-polarised): from 20 s (bands at 220 k-points) to 33 s (bands at 320 k-points) on 16 vCPUs (Intel Xeon), summing to 2.2 min.", "BoltzTraP2, band interpolation and Boltzmann transport, 4 runs (6 atoms, 12 bands): from 10 s (45 irreducible k-points) to 13 s (560 irreducible k-points) on 4 vCPUs (AMD EPYC), summing to 44 s.", "Together these used 41 vCPU-minutes."]}}